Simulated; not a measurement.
{"formula": "CuIn5Te8", "space_group": "C2", "property": "Bader charges", "method": {"name": "r²SCAN+rVV10, with Bader's analysis of the density", "program": "our DFT code", "known_error": "In our tests on over 100 crystals, our DFT code's and VASP's mean charges of an element differed by 0.01 e in the median, and by about 0.3 e at most, in perchlorates, where our DFT code's match a calculation with all the electrons."}, "notes": ["A Bader charge is not an oxidation state: in a salt it's usually smaller, and in an alloy it also counts how the atoms share the space.", "Our own script averages the atoms' charges, and gives any maximum of the density on a bond between two like atoms of a non-metal or metalloid to those atoms.", "The values leave out spin–orbit coupling.", "The remaining notes are on the crystal's structure and ground state.", "r²SCAN+rVV10 puts Cu's and Ag's filled d levels too high, so such a compound's gap is typically 0.6 to 1.1 eV too narrow, and can close.", "With spin–orbit coupling a gap in r²SCAN+rVV10 is usually too narrow, so it needn't be nearer the real one than the gap without."], "caution": "The crystal's structure or ground state is in some doubt; see the notes after the results.", "structure": {"cell": {"a": 8.762, "b": 12.396, "c": 8.753, "beta": 90.08}, "sites": [["Cu", "2a", 0, 0, 0], ["In", "2a", 0, 0.4883, 0], ["In", "2b", 0, 0.0085, 0.5], ["In", "2b", 0, 0.498, 0.5], ["In", "4c", 0.2384, 0.2486, 0.7585], ["Te", "4c", 0.0242, 0.6371, 0.7525], ["Te", "4c", 0.0275, 0.1271, 0.2319], ["Te", "4c", 0.2306, 0.8715, 0.9768], ["Te", "4c", 0.2476, 0.8598, 0.5271]], "relaxed_in": "r²SCAN+rVV10", "starting_structure": "a calculated one from the Materials Project"}, "values": {"mean_charges_e": {"Cu": 0.21, "In": 0.79, "Te": -0.52}, "mean_basin_volumes_Å3": {"Cu": 17.3, "In": 24.6, "Te": 41.9}}, "ground_state": {"method": "r²SCAN+rVV10", "program": "our DFT code", "energy_above_hull_meV_per_atom": 0, "magnetic_order": "none"}, "notes_on_the_results": {"notes": ["The remaining notes are on the crystal's structure and ground state.", "Only estimates put some other structures of this formula higher, so one may still be lower. They rest partly on a stored DFT result in our DFT code's r²SCAN, shifted by a fit to the scale of our DFT code's r²SCAN+rVV10, and partly on a structure that a learned potential relaxed, and DFT didn't."]}, "run_times": {"this_property": ["Our DFT code, r²SCAN+rVV10 single point with Bader charges (14 atoms, 72 k-points): 34 s on 16 vCPUs (AMD EPYC)."]}}